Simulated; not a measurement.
{"formula": "Be2SnSiAs4", "space_group": "I-4", "property": "spin–orbit splittings at the band edges", "method": {"name": "r²SCAN with spin–orbit coupling", "program": "dft", "known_error": "In our tests on 11 semiconductors with no atom heavier than tellurium, r²SCAN's split-off energies were typically 5% under the measured ones (in Carrier and Wei, arXiv:cond-mat/0403409), while its gaps are usually too narrow, and its spin splittings have had only one test against measurement (Sakano et al., arXiv:1205.3005)."}, "notes": ["The bands, and so the gap, were made self-consistent with spin–orbit coupling, with no atom moved.", "Coordinates of k are in the reciprocal axes of the conventional cell.", "The remaining notes are on the crystal's structure and ground state.", "With spin–orbit coupling a gap in r²SCAN is usually too narrow, so it needn't be nearer the real one than the gap without."], "structure": {"cell": {"a": 5.474, "c": 10.973}, "sites": [["Be", "2a", 0, 0, 0], ["Be", "2c", 0, 0.5, 0.25], ["Sn", "2b", 0, 0, 0.5], ["Si", "2d", 0, 0.5, 0.75], ["As", "8g", 0.2162, 0.2299, 0.1322]], "relaxed_in": "r²SCAN", "starting_structure": "a calculated one from the Open Quantum Materials Database"}, "values": {"r²SCAN_gap_without_the_coupling_eV": 0.95, "r²SCAN_gap_with_the_coupling_eV": 0.85, "valence_top_at": "Γ", "conduction_bottom_at": "zone-boundary point k = (0, 0, 1)", "valence_split_off_energy_eV": 0.31, "valence_spin_splitting_meV": 0, "valence_spin_splitting_coefficient_α_eV_Å": 0.06, "conduction_spin_splitting_meV": 0, "conduction_spin_splitting_coefficient_α_eV_Å": 0.09}, "ground_state": {"method": "r²SCAN", "program": "dft", "energy_above_hull_meV_per_atom": 14, "magnetic_order": "none"}, "notes_on_the_results": {"notes": ["Without the coupling, the valence edge at Γ has three levels within 226 meV. With it, the second pair of levels there lies 116 meV lower than the first, and the third 431 meV lower. That fits one threefold level which the crystal field has split, with a split-off energy of 312 meV, though the levels' orbitals weren't examined.", "Without the coupling, the conduction edge isn't a threefold level that lies clear of the other bands, so it gets no split-off energy.", "Spins at the valence edge: the band's two branches lie within 1 meV of each other. Near Γ they part by 2αk, with a linear coefficient α of 0.06 eV Å across [0 0 1] and next to nothing along it. The two branches carry next to no spin.", "Spins at the conduction edge: the band's two branches lie within 1 meV of each other. Near the zone-boundary point k = (0, 0, 1) they part by 2αk, with a linear coefficient α of 0.09 eV Å across [0 0 1] and next to nothing along it. The spins turn the opposite way to k as k goes round the point, in Dresselhaus's pattern. Their component along any one axis makes up at most 50% of their squared length, with each direction of k weighted by its splitting squared.", "The remaining notes are on the crystal's structure and ground state.", "At its size, the gap in r²SCAN is typically 20 to 40% too narrow, by our tests, and can be under half the real one."]}, "run_times": {"this_property": ["r²SCAN+SOC single point with band energies (8 atoms, 75 k-points, with a search for the band edges): 27 s on 16 vCPUs (AMD EPYC)."]}}